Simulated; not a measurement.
{"formula": "Ge4As2Te7", "space_group": "R-3m", "property": "effective masses", "method": {"name": "r²SCAN+rVV10 without spin–orbit coupling or phonons, as the bare bands' conductivity masses, averaged over each edge's carriers at 300 K", "program": "The DFT code and BoltzTraP2 26.3.1"}, "notes": ["A carrier's mass is the harmonic mean over directions.", "The distance to the next band is the least at one k-point, among the states within 0.1 eV of the edge.", "Spin–orbit coupling on its heavy atoms can change the masses markedly.", "Coordinates of k are in the reciprocal axes of the conventional cell.", "The remaining notes are on the crystal's structure and ground state.", "With spin–orbit coupling a gap in r²SCAN+rVV10 is usually too narrow, so it needn't be nearer the real one than the gap without."], "caution": "Some of these results are doubtful; see the notes after them.", "structure": {"cell": {"a": 4.141, "c": 71.065}, "sites": [["Ge", "6c", 0, 0, 0.0737], ["Ge", "6c", 0, 0, 0.3088], ["As", "6c", 0, 0, 0.4569], ["Te", "3a", 0, 0, 0], ["Te", "6c", 0, 0, 0.145], ["Te", "6c", 0, 0, 0.2358], ["Te", "6c", 0, 0, 0.3822]], "relaxed_in": "r²SCAN+rVV10", "starting_structure": "a calculated one from the Materials Project"}, "values": {"electron_mass_mₑ": 0.16, "electron_masses_by_direction_mₑ": {"in the ab plane": 0.11, "along c": 0.66}, "electron_density_of_states_mass_mₑ": 1.1, "effective_density_of_conduction_states_at_300_K_per_cm3": 2.9e+19, "conduction_bottom_at": "near k = (0.07, 0.07, 0)", "distance_to_the_next_conduction_band_eV": 0.0, "hole_mass_mₑ": 0.13, "hole_masses_by_direction_mₑ": {"in the ab plane": 0.087, "along c": 3.7}, "hole_density_of_states_mass_mₑ": 0.19, "effective_density_of_valence_states_at_300_K_per_cm3": 2e+18, "valence_top_at": "Γ", "distance_to_the_next_valence_band_eV": 0.31}, "ground_state": {"method": "r²SCAN+rVV10", "program": "dft", "energy_above_hull_meV_per_atom": 38, "magnetic_order": "none"}, "notes_on_the_results": {"notes": ["Spin–orbit coupling may invert these bands, which would make these masses false.", "The remaining notes are on the crystal's structure and ground state.", "In r²SCAN+rVV10, a gap as narrow as this crystal's is often half the real one, or less."], "on_the_method": {"known_error": "Spin–orbit coupling takes much of this crystal's gap, so these masses can be far off, which our tests don't cover."}}, "run_times": {"this_property": ["r²SCAN+rVV10 single point with band energies, 6 runs (13 atoms, 64 k-points): from 11 s (bands at 24 k-points) to 58 s (bands at 320 k-points) on 16 vCPUs, summing to 4.0 min.", "BoltzTraP2, band interpolation and Boltzmann transport (13 atoms, 7 bands, 684 irreducible k-points): 31 s on 4 vCPUs (Intel Xeon).", "Together these used 66 vCPU-minutes."]}}